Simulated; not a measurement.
{"formula": "Ba2LaSbO6", "space_group": "C2/m", "property": "spin–orbit splittings at the band edges", "method": {"name": "r²SCAN with spin–orbit coupling", "program": "dft", "known_error": "In our tests on 11 semiconductors with no atom heavier than tellurium, r²SCAN's split-off energies were typically 5% under the measured ones (in Carrier and Wei, arXiv:cond-mat/0403409), while its gaps are usually too narrow, and its spin splittings have had only one test against measurement (Sakano et al., arXiv:1205.3005)."}, "notes": ["The bands, and so the gap, were made self-consistent with spin–orbit coupling, with no atom moved.", "The crystal has an inversion, which with time reversal keeps every level twofold, so no band's spins are split.", "Coordinates of k are in the reciprocal axes of the conventional cell.", "The remaining notes are on the crystal's structure and ground state.", "The gap in r²SCAN is typically 20 to 30% too narrow, by our tests."], "structure": {"cell": {"a": 10.554, "b": 6.095, "c": 6.152, "beta": 125.24}, "sites": [["Ba", "4i", 0.2481, 0, 0.7441], ["La", "2a", 0, 0, 0], ["Sb", "2d", 0, 0.5, 0.5], ["O", "4i", 0.2721, 0, 0.2139], ["O", "8j", 0.0312, 0.2689, 0.3045]], "relaxed_in": "r²SCAN", "starting_structure": "a calculated one from the Materials Project"}, "values": {"r²SCAN_gap_without_the_coupling_eV": 4.79, "r²SCAN_gap_with_the_coupling_eV": 4.8, "valence_top_at": "zone-boundary point k = (0.5, 0.5, −0.5)", "conduction_bottom_at": "zone-boundary point k = (1, 0, 0)", "valence_spin_splitting_meV": 0, "valence_spin_splitting_coefficient_α_eV_Å": 0, "conduction_spin_splitting_meV": 0, "conduction_spin_splitting_coefficient_α_eV_Å": 0}, "ground_state": {"method": "r²SCAN", "program": "dft", "energy_above_hull_meV_per_atom": 0, "magnetic_order": "none"}, "notes_on_the_results": {"notes": ["Without the coupling, neither edge is a threefold level that lies clear of the other bands, so no split-off energy is given.", "The remaining notes are on the crystal's structure and ground state.", "The crystal's relaxation began in space group P2_1/c with 20 atoms in the primitive cell, and ended within 0.03 Å of the higher symmetry of space group C2/m."]}, "run_times": {"this_property": ["r²SCAN+SOC single point with band energies (10 atoms, 60 k-points, with a search for the band edges over many further k-points): 16 s on 16 vCPUs (AMD EPYC)."]}}